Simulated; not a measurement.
{"formula": "ScRh2Zn", "space_group": "P4/mmm", "property": "orbital make-up of the electronic states", "method": {"name": "r²SCAN, with Löwdin's projections of the states", "program": "our DFT code", "known_error": "In our tests on 61 crystals, our DFT code and VASP agreed within 0.05 eV on a centre and 1 point on a share nine times in ten, but another choice of orbitals often changes a share by 10 to 60% of itself, and typically moves a centre by 0.1 eV, or by 0.3 for an early metal's d and 0.7 for a metal's p."}, "notes": ["Our DFT code projects the states on free atoms' orbitals, made orthogonal by Löwdin's method, and our own script averages over energy, so counts and shares are approximate.", "A shell's centre is the mean energy of the middle 80% of its filled states, over all its element's atoms, and its marks are the means around their 10% and 90% points. Its count includes its share of the bonds, so a formally empty shell has one too.", "In our tests against measurement (in arXiv:1505.05245 and arXiv:2007.11150), r²SCAN put the d states of Zn and Cd 1.6 to 3.2 eV too high.", "Energies are from the Fermi level, and states are counted down to −12 eV, or −17 for Sc 3d and Zn 3d. A shell may have gaps between its marks, so its centre is a mean and needn't be a level. Weight in a distant band can pull a mark far out, and the centre too.", "Densities of states are of both spins, and are converged to about 5%, except beside narrow peaks and in dips. Those at the Fermi level are averaged over about 0.1 eV, so beside a steep edge they take in its tail.", "The rest of the states lies in shells that aren't named, such as most elements' outer s, or in no orbital, as between the atoms. Most metals' empty p shells aren't projected on, so their neighbours' counts and shares take in part of that weight.", "The d shell of Sc is wide enough to take in part of the neighbours' states, so its weight in the filled states and at the Fermi level can be too high."], "values": {"filled_shells": {"Sc 3d": {"electrons_per_atom": 1.9, "centre_eV": -2.69, "lower_mark_eV": -4.7, "upper_mark_eV": -0.8}, "Rh 4d": {"electrons_per_atom": 8.6, "centre_eV": -2.3, "lower_mark_eV": -4.0, "upper_mark_eV": -0.8}, "Zn 3d": {"electrons_per_atom": 10.0, "centre_eV": -6.81, "lower_mark_eV": -7.0, "upper_mark_eV": -6.3}}, "states_at_the_fermi_level_per_eV_per_atom": 0.35, "mean_states_per_eV_per_atom_in_ranges_from_the_fermi_level": {"−1.5 to 0 eV": 0.96, "−0.3 to 0 eV": 0.41, "0 to 0.3 eV": 0.35, "0 to 1.5 eV": 0.24}, "shares_at_the_fermi_level_percent": {"Rh 4d": 55, "Sc 3d": 16, "Zn 3d": 1, "the rest": 28}, "states_at_the_fermi_level_per_eV_per_atom_of_its_element": {"Sc 3d": 0.22, "Rh 4d": 0.39, "Zn 3d": 0.011}}, "structure": {"cell": {"a": 4.276, "c": 3.215}, "sites": [["Sc", "1a", 0, 0, 0], ["Rh", "2e", 0, 0.5, 0.5], ["Zn", "1c", 0.5, 0.5, 0]], "relaxed_in": "r²SCAN", "starting_structure": "a calculated one from the Open Quantum Materials Database"}, "ground_state": {"method": "r²SCAN", "program": "our DFT code", "energy_above_hull_meV_per_atom": 0, "magnetic_order": "none"}, "notes_on_the_results": {"notes": ["Within 1.5 eV of the Fermi level the density of states, per eV and atom and averaged over about 0.1 eV, is highest (1.50) at −0.85 eV. Within 1.5 eV of the Fermi level it is lowest (0.090) at +1.00 eV."]}, "run_times": {"this_property": ["Our DFT code, r²SCAN single point with density of states (4 atoms, 704 k-points, 4,500-point k-mesh for the density of states): 15 s on 4 vCPUs (AMD EPYC)."]}}